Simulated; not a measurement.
{"formula": "Ti3Fe4P4", "space_group": "Immm", "property": "magnetocrystalline anisotropy and orbital moments", "method": {"name": "r²SCAN with spin–orbit coupling, in the projected form, by second variation, summed by tetrahedra, without the spins' canting", "program": "dft", "known_error": "On 20 ferromagnetic metals in our tests, given their measured structures and orders, it had the measured easy direction for 16 and the anisotropy constant within a factor of two for 10, but another order can reverse its sign. r²SCAN has no unique form for spins that can tilt. On 60 random magnets with small cells, in the DFT code but with smearing, older PAW data and coarser k-meshes, the spin–orbit part in its multicollinear form, which we trust less, differed from the projected form's by a median of 21%, and had the other sign for 6."}, "notes": ["The anisotropy is for 0 K, and includes the dipolar energy. We haven't tested the orbital moments against measurements.", "An element's sites are numbered as they come in the structure.", "The remaining notes are on the crystal's structure and ground state.", "r²SCAN puts the magnetic metals Cr, Fe and Co too low in energy beside many of their compounds, so one that has been made can seem unstable, most of all where that element is among its competing phases.", "r²SCAN can give a metal moments that are too large, or that the real one lacks, and can choose the wrong order."], "caution": "The crystal's structure or ground state is in some doubt; see the notes after the results.", "structure": {"cell": {"a": 3.571, "b": 6.338, "c": 11.825}, "sites": [["Ti", "2a", 0, 0, 0], ["Ti", "4j", 0.5, 0, 0.3823], ["Fe", "8l", 0, 0.3028, 0.3245], ["P", "4h", 0, 0.206, 0.5], ["P", "4i", 0, 0, 0.2211]], "relaxed_in": "r²SCAN", "starting_structure": "a calculated one from the Alexandria database"}, "values": {"anisotropy_constant_MJ_per_m3": 0.059, "anisotropy_energy_meV_per_magnetic_atom": 0.012, "easy_axis": "b", "hard_axis": "[1 0 0.12]", "direction_is_clear_of_the_k_point_error": true, "orbital_moments_μB": {"spins along b": {"Ti1": 0.001, "Fe": 0.034}, "spins along [4 0 −3]": {"Ti1": -0.003, "Fe": 0.03}}}, "ground_state": {"method": "r²SCAN", "program": "dft", "energy_above_hull_meV_per_atom": 80, "magnetic_order": "antiferromagnetic"}, "notes_on_the_results": {"notes": ["In the calculated order, spins are parallel out to 2.50 Å, and opposed in half of the Fe–Fe pairs at 2.60 Å and in all at 3.57 Å. The real crystal's pattern can be another.", "Spin–orbit coupling is added to the collinear state by second variation. In r²SCAN the spin moments within atomic spheres are Ti1 ±0.12, Ti2 ±0.08, Fe ±1.16 μB.", "The easiest direction is b. Spins along [4 0 −3] cost 0.0124 meV per magnetic atom more, and along [1 0 0.12], the hardest, 0.0312. The barrier between the first two is K = 0.059 MJ/m³, to within about 0.010 from the k-points and how they are summed. The order has less symmetry than the crystal, and this is for the domain whose spins are reversed by the shortest step along [1 1 −1] and kept by that along [111].", "In meV per magnetic atom, the energy along [4 0 −3] less that along b is made of +0.0041 from spin–orbit coupling in second variation with smearing, +0.0041 from removing the smearing and +0.0042 from the dipolar fields between the atoms (without a sample's shape). Half the change in each element's spin–orbit energy is Ti +0.0113, Fe −0.0073, P +0.0003. That splits what two elements cause together equally between them, and would add up to the first part if second order were exact. The shares leave out what removing the smearing adds, so they are at best a rough guide to which element causes the anisotropy.", "Orbital moments are means over a site's atoms, projected on orthogonalised (Löwdin) atomic orbitals, in second variation, and positive where parallel to the atom's spin.", "The dipolar part is summed over the spin density of the run without spin–orbit coupling. It leaves out each atom's field on itself, taking an atom to be all the points that lie nearest to it. With touching spheres as the atoms, it would be +0.0041 meV per magnetic atom, in place of +0.0042.", "In its projected form, r²SCAN sees the spin density only along the direction that is being tested, so a tilt of the spins away from that direction has no exchange field. Symmetry lets the spins cant when they lie along some of these directions. The projected form leaves out the energy of that canting, which can exceed the whole anisotropy, and reverse its sign.", "The finest k-mesh has 1,296 points. The directions' energies are summed on it by tetrahedra, which have no smearing but converge more slowly with the k-mesh. The density, the spin and orbital moments and the elements' shares have a Gaussian smearing of 0.1 eV. The PAW data and the cutoff, of 561 eV, are the defaults of the DFT code.", "The remaining notes are on the crystal's structure and ground state.", "In its magnetic order, a distortion strains the crystal by up to 0.3% and shifts atoms by up to 0.01 Å, which is averaged out in the structure that is given."]}, "run_times": {"this_property": ["r²SCAN single point (22 atoms, 162 k-points, spin-polarised): 26 s on 8 vCPUs (Intel Xeon).", "NumPy and SciPy, dipolar sum over the spin density: 5 s on 8 vCPUs (Intel Xeon).", "r²SCAN single point with force-theorem magnetic anisotropy, continued from the converged state (22 atoms, 162 k-points, 1,296-point k-mesh for the non-self-consistent bands, spin-polarised): 7.7 min on 8 vCPUs (Intel Xeon).", "Together these used 66 vCPU-minutes."]}}